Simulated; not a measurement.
{"formula": "ZrP2S6", "space_group": "P4_2/m", "property": "doping limits", "method": {"name": "r²SCAN supercells of the charged native defects, at one k-point, corrected for their size, and set against HSE06's band edges", "program": "VASP 6.6.1, with our DFT code for the band edges and the permittivity, and pydefect 0.10.1 for the correction", "known_error": "Where two crystals' limits differed by 0.75 eV or more, the one with the lower value had reached the higher measured carrier density in 26 of 26 p-type pairs, mostly against three oxides, and 36 of 47 n-type ones, and in wide gaps the limits can be too hopeful by 0.7 eV or more."}, "notes": ["A limit is the Fermi level at which the first of these native defects costs nothing, and says nothing of whether a dopant dissolves or is shallow.", "Aligned by the mean electrostatic potential, HSE06's valence-band top lies 0.38 eV below r²SCAN's, and its conduction-band bottom 0.21 eV above r²SCAN's, whose gap is 1.92 eV with the supercell's settings. HSE06 can make a gap this wide too narrow, and both limits too hopeful. In our tests the limits were up to 0.7 eV too hopeful in main-group oxides and nitrides, and the gaps fell shortest in salts, while those of titanates and a tantalate were about right. The chemical potentials are bounded by the crystal's competing phases, calculated in our DFT code with r²SCAN at 0 K. Any lower form of its own formula is ignored.", "The remaining notes are on the crystal's structure and ground state.", "The gap in r²SCAN is typically 20 to 30% too narrow, by our tests."], "caution": "Some of these results are doubtful; see the notes after them.", "values": {"host_band_gap_eV": 2.5, "p_type_limit_above_valence_band_eV": null, "n_type_limit_below_conduction_band_eV": null, "growth_for_these_limits": "the best for each doping"}, "structure": {"cell": {"a": 6.8, "c": 9.548}, "sites": [["Zr", "2e", 0, 0, 0.25], ["P", "4j", 0.0554, 0.3431, 0], ["S", "4j", 0.1807, 0.8405, 0], ["S", "8k", 0.207, 0.3066, 0.1791]], "relaxed_in": "r²SCAN", "starting_structure": "a calculated one from the Materials Project"}, "ground_state": {"method": "r²SCAN", "program": "our DFT code", "energy_above_hull_meV_per_atom": 0, "magnetic_order": "none"}, "notes_on_the_results": {"notes": ["The limits are from vacancies of Zr, P and S; the vacancy of a whole P₂S₆ group; interstitial Zr, P and S; the antisites Zr on P, Zr on S, P on Zr, P on S, S on Zr and S on P. Net charges are in brackets, with any spin. The elements' usual charges are no guide here, so each is taken with its electrons paired at growing charges of both signs, up to one that is too great for it, and beyond 4 only as far as its ions' full charges lead. Unpaired electrons are tried where one of those states has a level for them. A listed state needn't be the defect's stable one anywhere in the gap, and at a high charge may include carriers that the host traps beside it. A defect that rebuilds its bonds in a way that wasn't calculated may cost less, which would make a limit too hopeful. No group was calculated as an interstitial. The supercell has 54 atoms, and its images lie 9.6 Å apart. There, at one mean-value k-point, away from Γ, VASP relaxed 204 defect structures with PBEsol, and then, with r²SCAN, each defect's best at each charge that it held. A relaxation stops, often at its first step in the second functional, once it is predicted to gain under 4 meV more in the first or 8 meV in the second, and that gain is counted. One that runs out of steps may have up to 50 meV left. The size correction (after Kumagai and Oba) uses a static permittivity of 7.3 to 11.9 by axis.", "p-type limit: not settled, since the whole cell rearranged around the Zr vacancy (4+), the P₂S₆ vacancy (4+) and one form of interstitial P (5+), which might pin first. The structures that did settle put it at −0.17 eV or more, counted from the valence-band top into the gap. Only with the Fermi level at that value would interstitial P (2+, spin 1/2), interstitial S (2+) and Zr on S (4+) cost nothing. This is with chemical potentials, counted from the elements at 0 K, of −4.64 eV for Zr, −0.12 eV for P and −0.39 eV for S.", "In that growth, with the Fermi level at the valence-band top, the formation energies, in the order in which the donors would pin it, are 0.34 eV for interstitial P (2+, spin 1/2), 0.34 eV for interstitial S (2+), 0.68 eV for Zr on S (4+), 0.37 eV for the S vacancy (2+), 0.79 eV for interstitial Zr (4+), 0.60 eV for interstitial P (3+), 0.68 eV for P on S (3+), 0.86 eV for interstitial Zr (3+, spin 1/2), 0.86 eV for Zr on S (3+, spin 1/2), 0.34 eV for the S vacancy (+, spin 1/2), 1.08 eV for the P vacancy (3+), 0.80 eV for the P vacancy (2+, spin 1/2), 1.43 eV for Zr on P (3+), 0.97 eV for P on S (2+, spin 1/2), 0.51 eV for P on S (+), 1.71 eV for P on Zr (3+), 0.65 eV for interstitial P (+), 2.62 eV for interstitial P (4+, spin 1/2), 2.63 eV for interstitial S (4+), 2.07 eV for S on P (3+), 0.70 eV for the P vacancy (+), 3.73 eV for interstitial P (5+), 1.64 eV for S on P (2+, spin 1/2), 1.70 eV for P on Zr (2+, spin 1/2), 3.59 eV for S on Zr (4+), 1.94 eV for Zr on S (2+), 2.93 eV for the Zr vacancy (3+, spin 1/2), 2.00 eV for Zr on P (2+, spin 1/2), 3.13 eV for S on Zr (3+, spin 1/2), 2.10 eV for interstitial Zr (2+), 1.09 eV for interstitial S (+, spin 1/2), 3.23 eV for the Zr vacancy (2+), 3.35 eV for S on Zr (2+), 1.72 eV for S on P (+), 1.84 eV for P on Zr (+), 2.28 eV for Zr on P (+), 3.38 eV for Zr on S (+, spin 1/2), 3.73 eV for interstitial Zr (+, spin 1/2) and 3.77 eV for S on Zr (+, spin 1/2). Where a defect costs more at a greater charge, by these energies it never takes that charge with the Fermi level in the gap. For the Zr vacancy (+), the P₂S₆ vacancy (2+) and Zr on S (6+) there is only a rough estimate from PBEsol, by which each would pin the Fermi level later. Interstitial P (2+, spin 1/2) has 2 S at 2.16 Å.", "n-type limit: not settled, since the whole cell rearranged around one form of the S vacancy (4−) and one form of S on Zr (4−), which might pin first. The structures that did settle put it at −0.12 eV or more, counted from the conduction-band bottom into the gap. Only with the Fermi level at that value would the Zr vacancy (4−) cost nothing. This is with chemical potentials, counted from the elements at 0 K, of −4.47 eV for Zr, 0.00 eV for P and −0.45 eV for S, in equilibrium with elemental P and solid ZrS₂ from the Materials Project.", "In that growth, with the Fermi level at the conduction-band bottom, the formation energies, in the order in which the acceptors would pin it, are 0.47 eV for the Zr vacancy (4−), 0.23 eV for P on S (−), 1.08 eV for the Zr vacancy (3−, spin 1/2), 0.75 eV for the S vacancy (2−), 0.78 eV for P on Zr (2−, spin 1/2), 1.20 eV for the P vacancy (3−), 1.41 eV for P on Zr (3−), 2.66 eV for the P vacancy (5−), 2.16 eV for the P vacancy (4−, spin 1/2), 1.09 eV for interstitial S (2−), 0.56 eV for the S vacancy (−, spin 1/2), 2.34 eV for the S vacancy (4−), 1.27 eV for S on Zr (2−), 2.09 eV for S on Zr (3−, spin 1/2), 2.18 eV for S on P (3−), 0.73 eV for P on Zr (−), 3.06 eV for S on Zr (4−), 1.76 eV for the P vacancy (2−, spin 1/2), 2.74 eV for interstitial P (3−), 0.97 eV for interstitial P (−), 2.09 eV for the Zr vacancy (2−, spin 1), 2.36 eV for interstitial P (2−, spin 1/2), 2.64 eV for S on P (2−, spin 1/2), 1.57 eV for the P vacancy (−), 1.75 eV for Zr on P (−), 3.75 eV for Zr on S (2−), 1.98 eV for interstitial S (−, spin 1/2), 4.13 eV for interstitial Zr (2−, spin 1), 2.52 eV for S on Zr (−, spin 1/2), 2.68 eV for S on P (−), 3.47 eV for the Zr vacancy (−, spin 3/2), 3.88 eV for Zr on S (−, spin 1/2) and 4.12 eV for interstitial Zr (−, spin 1/2). Where a defect costs more at a greater charge, by these energies it never takes that charge with the Fermi level in the gap. For the P₂S₆ vacancy (2−), the P₂S₆ vacancy (4−), interstitial Zr (4−), interstitial Zr (3−), interstitial S (4−), Zr on P (3−), Zr on S (4−), S on Zr (6−), S on P (5−) and S on P (7−) there is only a rough estimate from PBEsol, by which each would pin the Fermi level later. Around the Zr vacancy (4−), its 8 nearest S (at first 2.61 to 2.90 Å away) move about 0.2 Å outwards.", "The S vacancy (4+), the S vacancy (3+), interstitial S (3+), P on S (5+) and P on S (4+) are left out, since each doesn't hold that charge here, and takes electrons from the valence band or from distant atoms. The S vacancy (3−), P on S (3−) and P on S (2−) are left out, since each doesn't hold that charge here, and gives electrons to the conduction band or to distant atoms. Whether a defect holds a charge was tested only in PBEsol or r²SCAN, so a state that is left out might be held with the Fermi level between r²SCAN's band edge and HSE06's. A hole or an electron in a wide orbital that is made of a band's own states is taken to move with that band's edge from r²SCAN to HSE06. The formation energies above include that change, which is 0.76 eV for interstitial P (5+), 0.38 eV for interstitial P (4+, spin 1/2) and 0.76 eV for interstitial S (4+).", "Another form of this crystal is 1 meV per atom lower, so this one may be unstable to a distortion that this supercell can't hold."]}, "run_times": {"this_property": ["Our DFT code, r²SCAN single point (18 atoms, 36 k-points): 9 s on 4 vCPUs (AMD EPYC).", "Our DFT code, HSE06 single point with band energies (18 atoms, 32 k-points, bands at 2 k-points): 99 s on 16 vCPUs (AMD EPYC).", "Our DFT code, r²SCAN single point with band energies (18 atoms, 54 k-points, bands at 4 k-points): 12 s on 4 vCPUs (AMD EPYC).", "Our DFT code, r²SCAN DFPT Γ-point phonons, permittivity and Born charges with their ground state (18 atoms, 36 k-points, further k-points of its own for the field's response): 63 s on 16 vCPUs (AMD EPYC).", "pydefect, finite-size charge corrections, 279 runs: 2 to 4 s each on 4 vCPUs, summing to 12 min.", "Its runs, timed or not, include those on the perfect crystal, and any on an element, but not those behind its hull of competing phases."]}}